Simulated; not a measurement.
{"formula": "Na5LiCo2(CO3)2(PO4)2", "space_group": "P1", "property": "band gap", "method": {"name": "HSE06, without phonons or spin–orbit coupling", "program": "dft", "known_error": "In our tests on 44 magnetic insulators of 3d metals, HSE06 missed the measured gap, mostly an edge of absorption, by 0.7 eV on average, and was usually too wide."}, "notes": ["Whether the gap is direct is judged in the zone of the magnetic cell, which is twice as large as the crystal's primitive cell and folds its bands.", "Excitations within a partly filled d shell can absorb light far below this gap.", "The remaining notes are on the crystal's structure and ground state.", "r²SCAN+U can choose the wrong magnetic order, or give one to a crystal that really has none."], "structure": {"cell": {"a": 5.077, "b": 6.563, "c": 8.8, "alpha": 91.33, "beta": 90.53, "gamma": 89.77}, "sites": [["Na", "1a", 0, 0, 0], ["Na", "1a", 0.0031, 0.5049, -0.0021], ["Na", "1a", 0.4974, -0.0003, 0.5212], ["Na", "1a", 0.5155, 0.7441, 0.1806], ["Na", "1a", 0.9913, 0.2665, 0.3446], ["Li", "1a", 0.5356, 0.477, 0.5524], ["Co", "1a", 0.5309, 0.2531, 0.9097], ["Co", "1a", 0.9658, 0.7483, 0.6126], ["C", "1a", 0.0245, 0.7485, 0.3223], ["C", "1a", 0.4856, 0.2615, 0.2052], ["P", "1a", 0.0454, 0.2537, 0.6732], ["P", "1a", 0.4482, 0.7467, 0.842], ["O", "1a", 0.0416, 0.7587, 0.1772], ["O", "1a", 0.1454, 0.7421, 0.8198], ["O", "1a", 0.2315, 0.7296, 0.4062], ["O", "1a", 0.2751, 0.2634, 0.1218], ["O", "1a", 0.348, 0.2788, 0.6945], ["O", "1a", 0.4741, 0.266, 0.3506], ["O", "1a", 0.5227, 0.9416, 0.9344], ["O", "1a", 0.5324, 0.5671, 0.9423], ["O", "1a", 0.577, 0.7361, 0.6849], ["O", "1a", 0.7096, 0.2544, 0.1365], ["O", "1a", 0.7971, 0.7558, 0.3863], ["O", "1a", 0.9166, 0.244, 0.8297], ["O", "1a", 0.9307, 0.4314, 0.5814], ["O", "1a", 0.9915, 0.0594, 0.576]], "relaxed_in": "r²SCAN+U (U = 2.3 eV on Co)", "starting_structure": "a calculated one from the Materials Project"}, "values": {"band_gap_eV": 4.73, "gap_type": "direct", "least_direct_gap_eV": 4.73, "sizes_of_the_largest_moments_within_atomic_spheres_μB": {"Co": 2.63}}, "ground_state": {"method": "r²SCAN+U", "program": "dft", "energy_above_hull_meV_per_atom": 12, "band_gap_eV": 3.6, "magnetic_order": "antiferromagnetic"}, "run_times": {"this_property": ["HSE06 single point with band energies (52 atoms, 12 k-points, bands at 8 k-points, spin-polarised): 4.2 min on 32 vCPUs (Intel Xeon)."]}}